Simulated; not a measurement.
{"formula": "Mg2TiTa2O8", "space_group": "C2/c", "property": "magnetic ground state among collinear orders", "method": {"name": "r²SCAN+U (U = 1.4 eV on Ti)", "program": "dft", "known_error": "On oxides and halides with a U in our tests, it told rightly whether a magnet has a net moment or is an antiferromagnet in 158 of 184, missed measured ordered moments by 0.3 μB on average, and gave an order to 10 of 11 that really have none. Its competing phases and elements may have used any of our builds. Put on one zero, their energies agreed within 0.13 meV per atom in nine of ten, but about one magnetic run in fifty ended in another state."}, "notes": ["The moments are spins alone, and a site's is that within a sphere whose radius is about 0.4 of its atom's shortest bond.", "The values with spin–orbit coupling rest on a further run, with no atom moved and the spins started along c. All the others leave it out.", "In our tests on oxides, the gap in r²SCAN with a U missed measured ones by 0.5 eV on average, and was about as often too wide as too narrow."], "caution": "Some of these results are doubtful; see the notes after them.", "structure": {"cell": {"a": 19.231, "b": 5.983, "c": 5.167, "beta": 90.61}, "sites": [["Mg", "8f", 0.2284, 0.1413, 0.253], ["Ti", "4e", 0, 0.1453, 0.25], ["Ta", "8f", 0.1182, 0.3348, 0.7513], ["O", "8f", 0.061, 0.129, 0.9006], ["O", "8f", 0.0737, 0.3925, 0.4155], ["O", "8f", 0.1878, 0.396, 0.0425], ["O", "8f", 0.192, 0.1458, 0.615]], "relaxed_in": "r²SCAN+U (U = 1.4 eV on Ti)", "starting_structure": "a calculated one from the Alexandria database"}, "values": {"magnetic_order": "antiferromagnetic", "kind_of_order_is_decided_in_this_method": true, "net_moment_μB_per_formula_unit": 0.0, "site_moments_μB": {"Ti": [1.3, -1.3]}, "with_spin_orbit": {"sizes_of_spin_moments_μB": {"Ti": 1.3}}, "without_it_on_the_same_k_points": {"sizes_of_spin_moments_μB": {"Ti": 1.3}}, "list_of_orders": [{"order": "the ground state's order (spins opposed in all of the Ti–Ti pairs at 3.13 Å and all at 10.01 Å)", "energy_meV_per_magnetic_atom": -15.9}, {"order": "spins opposed in all of the Ti–Ti pairs at 3.13 Å and none at 10.01 Å", "energy_meV_per_magnetic_atom": -15.9}, {"order": "spins opposed in half of the Ti–Ti pairs at 3.13 Å and none at 10.01 Å", "energy_meV_per_magnetic_atom": -14.3}, {"order": "spins opposed in half of the Ti–Ti pairs at 3.13 Å and all at 10.01 Å", "energy_meV_per_magnetic_atom": -14.3}, {"order": "parallel spins", "energy_meV_per_magnetic_atom": 0}]}, "ground_state": {"method": "r²SCAN+U", "program": "dft", "energy_above_hull_meV_per_atom": 56}, "notes_on_the_results": {"notes": ["By their coarse meshes of k-points, the list's energies can be several meV off.", "Spins are opposed in all of the Ti–Ti pairs at 3.11 Å. The spins form alternating (001) layers, 2.6 Å apart.", "This is the lowest state found from ten collinear starts. The list's distances and energies, per Ti, are from rougher runs with fewer k-points, on the structure relaxed from parallel spins. With the two compared states relaxed and with the full k-points, this state lies 19.2 meV per Ti below parallel spins. The list leaves out further states, from −14.2 up.", "The electrons with a U may settle in several states, and this is the lowest that a search found in this cell."]}}